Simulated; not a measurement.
{"material": "Fe(110) on MoSi-ended Mo₃Si(001) (A15 structure)", "family": "metal films on silicides and a germanide", "design": {"metal": "Fe(110)", "substrate": "Mo3Si(001):MoSi"}, "interface": "Fe(110) on MoSi-ended Mo₃Si(001) (A15 structure)", "metal_structure": "bcc", "model": "A clean film on a clean face, at 0 K. It is strained to a common cell with at least six of its atoms to a layer, and never to a smaller one or a multiple of that, even where the two lattices match, so it usually meets the face at many different sites. The work of adhesion is the work to part them, or twice the metal's surface energy if that is less. The contact angle follows from it by the Young–Dupré equation.", "method": "r²SCAN+rVV10 with PAW at 450 eV, in the DFT code. The learned potential PET-MAD searched for the face's reconstruction and the film's placing, and DFT relaxed the lowest that it found, with the ceramic's lower half held and the film's outer layers rigid. There is no dipole correction. Each material's crystal and surface energy, and an insulator's band edges, were calculated once beforehand, and aren't among this design's timed runs.", "check_against_measurements": {"summary": "No measurement of wetting was found for these crystals, so the values are unchecked. On insulating oxides and halides, the same method's changes were 0.73 J/m² off, against 0.84 for predicting none.", "properties": {}}, "warnings": ["This face's ending names its highest atoms, or an ionic crystal's highest cation, which needn't make up its whole outer plane.", "PET-MAD has no spin and distorts iron films, so this placing is little better than random. A defect left in the film can lower the work by about 0.25 J/m².", "The pair was screened for reactions by a potential with no spin, which can miss this metal's."], "caution": "Some of these results are doubtful; see the notes after them.", "work_of_adhesion_J_per_m2": 4.38, "work_to_part_J_per_m2": 4.38, "work_to_part_before_sides_relax_J_per_m2": 4.69, "work_to_part_by_PET_MAD_J_per_m2": 5.38, "given_back_as_sides_relax_J_per_m2": {"film": 0.25, "ceramic": 0.06}, "contact_angle_degrees": 57, "metal_surface_energy_J_per_m2": 2.84, "ceramic_surface_energy_mean_of_both_faces_J_per_m2": 3.13, "first_layer_above_highest_ceramic_atom_angstrom": 1.98, "first_layer_to_nearest_ceramic_atom": {"Fe–Mo": {"least_angstrom": 2.55, "mean_angstrom": 2.58, "film_atoms": 12, "film_atoms_near_the_least": 12, "near_means_within_angstrom": 0.35}, "Fe–Si": {"least_angstrom": 2.42, "mean_angstrom": 2.71, "film_atoms": 12, "film_atoms_near_the_least": 6, "near_means_within_angstrom": 0.35}}, "in_the_top_angstrom_of_a_cell_of_the_bare_face": "1 Si and 2 Mo", "area_angstrom2": 71.3, "film_principal_strains": [0.0456, -0.0142], "angle_as_laid_between_film_shortest_in_plane_bond_and_face_shortest_repeat_degrees": 0.0, "k_mesh": [5, 2, 1], "crystals": ["Mo₃Si is indexed in Pm-3n, with a = 4.874 Å, as DFT relaxed it. It started from the Crystallography Open Database's entry 1539541, which PET-MAD relaxed first."], "structure_relaxed_by_PET_MAD": {"cell_angstrom": [[4.874, 0.0, 0.0], [0.0, 14.622, 0.0], [0.0, 0.0, 26.735]], "elements": ["Mo", "Mo", "Mo", "Mo", "Mo", "Mo", "Si", "Si", "Si", "Mo", "Mo", "Mo", "Mo", "Mo", "Mo", "Mo", "Mo", "Mo", "Si", "Si", "Si", "Mo", "Mo", "Mo", "Mo", "Mo", "Mo", "Mo", "Mo", "Mo", "Si", "Si", "Si", "Mo", "Mo", "Mo", "Mo", "Mo", "Mo", "Mo", "Mo", "Mo", "Si", "Si", "Si", "Mo", "Mo", "Mo", "Fe", "Fe", "Fe", "Fe", "Fe", "Fe", "Fe", "Fe", "Fe", "Fe", "Fe", "Fe", "Fe", "Fe", "Fe", "Fe", "Fe", "Fe", "Fe", "Fe", "Fe", "Fe", "Fe", "Fe", "Fe", "Fe", "Fe", "Fe", "Fe", "Fe", "Fe", "Fe", "Fe", "Fe", "Fe", "Fe", "Fe", "Fe", "Fe", "Fe", "Fe", "Fe", "Fe", "Fe", "Fe", "Fe", "Fe", "Fe"], "positions_angstrom": [[1.252, 0.036, 13.783], [1.223, 4.897, 13.826], [1.183, 9.698, 13.706], [3.677, 14.66, 13.788], [3.652, 4.9, 13.827], [3.611, 9.679, 13.699], [2.485, 12.191, 13.769], [2.456, 2.46, 13.88], [2.402, 7.32, 13.868], [4.904, 12.17, 12.904], [4.89, 2.461, 12.872], [4.852, 7.296, 12.832], [2.436, 10.96, 11.406], [2.45, 1.224, 11.435], [2.43, 6.083, 11.437], [2.45, 13.414, 11.428], [2.44, 3.665, 11.447], [2.422, 8.521, 11.406], [4.888, 0.002, 11.438], [4.872, 4.87, 11.454], [4.864, 9.749, 11.387], [0.005, 12.192, 10.34], [0.006, 2.444, 10.336], [-0.006, 7.294, 10.32], [1.218, 0.0, 9.016], [1.218, 4.874, 9.016], [1.218, 9.748, 9.016], [3.656, 0.0, 9.016], [3.656, 4.874, 9.016], [3.656, 9.748, 9.016], [2.437, 12.185, 9.016], [2.437, 2.437, 9.016], [2.437, 7.311, 9.016], [4.874, 12.185, 7.788], [4.874, 2.437, 7.788], [4.874, 7.311, 7.788], [2.437, 10.961, 6.641], [2.437, 1.213, 6.641], [2.437, 6.087, 6.641], [2.437, 13.409, 6.641], [2.437, 3.661, 6.641], [2.437, 8.535, 6.641], [4.874, 14.622, 6.46], [4.874, 4.874, 6.46], [4.874, 9.748, 6.46], [0.002, 12.185, 5.5], [0.002, 2.436, 5.5], [0.002, 7.31, 5.5], [7.353, 23.376, 15.825], [7.303, 20.819, 15.866], [4.916, 23.362, 15.81], [4.869, 20.884, 15.741], [4.888, 18.273, 15.743], [4.907, 15.883, 15.763], [7.375, 13.401, 15.73], [7.326, 18.323, 15.859], [2.472, 15.825, 15.86], [4.946, 13.37, 15.593], [6.206, 25.884, 15.597], [8.709, 25.898, 15.563], [8.628, 24.438, 17.449], [8.526, 22.083, 17.412], [6.165, 24.439, 17.462], [6.074, 22.083, 17.411], [6.055, 19.546, 17.286], [6.111, 17.017, 17.424], [8.598, 14.556, 17.345], [3.699, 19.556, 17.288], [3.7, 17.013, 17.416], [6.088, 14.58, 17.335], [7.541, 11.942, 17.472], [5.099, 12.024, 17.494], [7.254, 23.276, 19.216], [8.067, 20.839, 19.216], [4.817, 23.276, 19.216], [5.63, 20.839, 19.216], [6.442, 18.402, 19.216], [7.254, 15.965, 19.216], [8.067, 13.528, 19.216], [8.879, 18.402, 19.216], [4.817, 15.965, 19.216], [5.63, 13.528, 19.216], [6.442, 25.713, 19.216], [8.879, 25.713, 19.216], [8.067, 24.494, 21.234], [8.879, 22.057, 21.234], [5.63, 24.494, 21.234], [6.442, 22.057, 21.234], [7.254, 19.62, 21.234], [8.067, 17.183, 21.234], [8.879, 14.746, 21.234], [4.817, 19.62, 21.234], [5.63, 17.183, 21.234], [6.442, 14.746, 21.234], [7.254, 12.309, 21.234], [4.817, 12.309, 21.234]]}, "structure_relaxed_by_DFT": {"cell_angstrom": [[4.874, 0.0, 0.0], [0.0, 14.622, 0.0], [0.0, 0.0, 26.735]], "elements": ["Mo", "Mo", "Mo", "Mo", "Mo", "Mo", "Si", "Si", "Si", "Mo", "Mo", "Mo", "Mo", "Mo", "Mo", "Mo", "Mo", "Mo", "Si", "Si", "Si", "Mo", "Mo", "Mo", "Mo", "Mo", "Mo", "Mo", "Mo", "Mo", "Si", "Si", "Si", "Mo", "Mo", "Mo", "Mo", "Mo", "Mo", "Mo", "Mo", "Mo", "Si", "Si", "Si", "Mo", "Mo", "Mo", "Fe", "Fe", "Fe", "Fe", "Fe", "Fe", "Fe", "Fe", "Fe", "Fe", "Fe", "Fe", "Fe", "Fe", "Fe", "Fe", "Fe", "Fe", "Fe", "Fe", "Fe", "Fe", "Fe", "Fe", "Fe", "Fe", "Fe", "Fe", "Fe", "Fe", "Fe", "Fe", "Fe", "Fe", "Fe", "Fe", "Fe", "Fe", "Fe", "Fe", "Fe", "Fe", "Fe", "Fe", "Fe", "Fe", "Fe", "Fe"], "positions_angstrom": [[1.349, 0.032, 13.727], [1.233, 4.838, 13.727], [1.11, 9.76, 13.744], [3.776, 14.616, 13.742], [3.658, 4.906, 13.728], [3.537, 9.719, 13.729], [2.446, 12.186, 13.87], [2.609, 2.44, 13.843], [2.267, 7.31, 13.849], [4.88, 12.187, 12.883], [4.985, 2.44, 12.847], [4.768, 7.309, 12.853], [2.414, 10.969, 11.424], [2.486, 1.223, 11.416], [2.418, 6.097, 11.414], [2.466, 13.402, 11.424], [2.462, 3.653, 11.412], [2.393, 8.525, 11.419], [4.916, -0.002, 11.4], [4.877, 4.875, 11.397], [4.838, 9.75, 11.401], [0.002, 12.185, 10.347], [0.025, 2.437, 10.334], [-0.023, 7.312, 10.335], [1.218, 0.0, 9.016], [1.218, 4.874, 9.016], [1.218, 9.748, 9.016], [3.656, 0.0, 9.016], [3.656, 4.874, 9.016], [3.656, 9.748, 9.016], [2.437, 12.185, 9.016], [2.437, 2.437, 9.016], [2.437, 7.311, 9.016], [4.874, 12.185, 7.788], [4.874, 2.437, 7.788], [4.874, 7.311, 7.788], [2.437, 10.961, 6.641], [2.437, 1.213, 6.641], [2.437, 6.087, 6.641], [2.437, 13.409, 6.641], [2.437, 3.661, 6.641], [2.437, 8.535, 6.641], [4.874, 14.622, 6.46], [4.874, 4.874, 6.46], [4.874, 9.748, 6.46], [0.002, 12.185, 5.5], [0.002, 2.436, 5.5], [0.002, 7.31, 5.5], [7.413, 23.221, 15.891], [7.8, 20.757, 15.86], [4.969, 23.188, 15.819], [5.362, 20.769, 15.796], [4.437, 18.23, 15.795], [4.81, 15.809, 15.819], [8.029, 13.388, 15.886], [6.874, 18.246, 15.862], [2.367, 15.779, 15.888], [5.592, 13.343, 15.816], [6.632, 25.609, 15.888], [9.067, 25.654, 15.818], [8.206, 24.389, 17.854], [9.098, 21.939, 17.814], [5.76, 24.386, 17.852], [6.654, 21.942, 17.833], [6.115, 19.501, 17.771], [5.583, 17.055, 17.812], [8.927, 14.608, 17.85], [3.688, 19.492, 17.77], [3.153, 17.051, 17.83], [6.482, 14.604, 17.854], [7.336, 12.185, 17.879], [4.899, 12.186, 17.858], [7.351, 23.15, 19.847], [8.163, 20.713, 19.847], [4.914, 23.15, 19.847], [5.726, 20.713, 19.847], [6.539, 18.276, 19.847], [7.351, 15.839, 19.847], [8.163, 13.402, 19.847], [8.976, 18.276, 19.847], [4.914, 15.839, 19.847], [5.726, 13.402, 19.847], [6.539, 25.588, 19.847], [8.976, 25.588, 19.847], [8.163, 24.369, 21.866], [8.976, 21.932, 21.866], [5.726, 24.369, 21.866], [6.539, 21.932, 21.866], [7.351, 19.495, 21.866], [8.163, 17.058, 21.866], [8.976, 14.621, 21.866], [4.914, 19.495, 21.866], [5.726, 17.058, 21.866], [6.539, 14.621, 21.866], [7.351, 12.184, 21.866], [4.914, 12.184, 21.866]]}, "notes_on_the_results": {"warnings": ["The first layer's atoms have moved sideways against one another by 1.1 Å in rms, so that layer has turned or rearranged under the rest of the film, and the results are for that structure. In PET-MAD this placing takes 5.38 J/m² to part, against a median of 5.38 for all 16.", "Relaxed from where they part, the two sides would give 4.60 J/m². The work to part is less, since a side lies lower when it's relaxed as it was first made."]}, "run_times": ["search of a film's placings with PET-MAD (96 atoms): 89 s on 16 vCPUs (AMD EPYC).", "r²SCAN+rVV10 relaxation of a slab, 6 runs (48 to 96 atoms): 58 to 3,706 s each on 16 vCPUs (AMD EPYC, Intel Xeon)."]}